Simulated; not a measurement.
{"formula": "BaCaPb2Cl8", "space_group": "Pmmm", "property": "band gap", "method": {"name": "HSE06, without phonons or spin–orbit coupling, but for the values that name the coupling", "program": "dft", "known_error": "In our tests on ten halides of Tl or Pb, HSE06 without spin–orbit coupling missed the measured gap by 0.3 eV on average, either way."}, "notes": ["The change that spin–orbit coupling makes to the gap is from HSE06 made self-consistent with it.", "In our tests on five halides of Tl or Pb, HSE06's gap with the coupling was 0.4 to 1.0 eV narrower than the measured one.", "Coordinates of k are in the reciprocal axes of the conventional cell."], "values": {"band_gap_eV": 4.27, "gap_type": "direct", "valence_top_at": "zone-boundary point k = (0, 0.5, 0)", "conduction_bottom_at": "zone-boundary point k = (0, 0.5, 0)", "least_direct_gap_eV": 4.27, "band_gap_with_spin_orbit_eV": 3.78, "least_direct_gap_with_spin_orbit_eV": 3.78}, "structure": {"cell": {"a": 4.983, "b": 6.967, "c": 9.757}, "sites": [["Ba", "1a", 0, 0, 0], ["Ca", "1c", 0, 0, 0.5], ["Pb", "2t", 0.5, 0.5, 0.2606], ["Cl", "2o", 0.5, 0.2612, 0], ["Cl", "2p", 0.5, 0.2363, 0.5], ["Cl", "4u", 0, 0.2512, 0.267]], "relaxed_in": "r²SCAN+rVV10", "starting_structure": "a calculated one from the Alexandria database"}, "ground_state": {"method": "r²SCAN+rVV10", "program": "dft", "energy_above_hull_meV_per_atom": 41, "band_gap_eV": 3.66, "band_gap_with_spin_orbit_eV": 3.18, "magnetic_order": "none"}, "notes_on_the_results": {"notes": ["The remaining notes are on the crystal's structure and ground state.", "The crystal's relaxation began in space group P2/m with 12 atoms in the primitive cell, and ended within 0.03 Å of the higher symmetry of space group Pmmm."]}, "run_times": {"this_property": ["HSE06 single point with band energies, 2 runs (12 atoms): 7 s (16 k-points, bands at 3 k-points) and 16 s (12 k-points, bands at 1 k-point) on 16 vCPUs.", "HSE06+SOC single point with band energies (12 atoms, 12 k-points, bands at 1 k-point): 24 s on 16 vCPUs (AMD EPYC).", "Together these used 13 vCPU-minutes."]}}